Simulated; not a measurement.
{"formula": "La(OH)3", "space_group": "P6_3/m", "property": "elastic stiffness", "method": {"name": "r²SCAN, from the stresses under strains of about 1% with the atoms relaxed, at 0 K", "program": "dft", "known_error": "In our tests of r²SCAN on semiconductors and insulators without moments, the bulk modulus was typically 6% from the measured one (167 crystals), and the shear modulus 4%, mostly too high (57)."}, "notes": ["The constants are the independent ones, in Voigt's notation, with x along a and y in the plane of a and b.", "The first three moduli are a polycrystal's, as Hill's means of Reuss's and Voigt's bounds, and they give the sound speeds and the Debye temperature. The hydrostatic bulk modulus is a single crystal's, in the limit of zero pressure. The minimum conductivity is Cahill's estimate of what vibrations alone would carry in the same solid fully disordered, at high temperature, and isn't the crystal's.", "An elastically stable crystal can still have unstable vibrations.", "The remaining notes are on the crystal's structure and ground state.", "The gap in r²SCAN is typically 20 to 30% too narrow, by our tests."], "structure": {"cell": {"a": 6.552, "c": 3.841}, "sites": [["La", "2c", "1/3", "2/3", 0.25], ["O", "6h", 0.3913, 0.082, 0.25], ["H", "6h", 0.2762, 0.1324, 0.25]], "relaxed_in": "r²SCAN", "starting_structure": "a calculated one from the Materials Project"}, "values": {"bulk_modulus_GPa": 63.5, "shear_modulus_GPa": 20.0, "young_modulus_GPa": 54.3, "poisson_ratio": 0.36, "elastically_stable": true, "elastic_constants_GPa": {"C11": 89.4, "C12": 38.7, "C13": 46.9, "C33": 145, "C44": 11.3}, "density_g_per_cm3": 4.42, "hydrostatic_bulk_modulus_GPa": 61.5, "bulk_modulus_bounds_GPa": [61.5, 65.4], "shear_modulus_bounds_GPa": [17.7, 22.3], "universal_anisotropy_index": 1.4, "bulk_over_shear_modulus": 3.17, "young_moduli_along_x_y_z_GPa": [66.8, 66.8, 111], "linear_compressibilities_along_x_y_z_per_TPa": [6.92, 6.92, 2.42], "longitudinal_sound_speed_km_per_s": 4.52, "transverse_sound_speed_km_per_s": 2.13, "mean_sound_speed_km_per_s": 2.4, "debye_temperature_K": 329, "minimum_lattice_thermal_conductivity_W_per_m_K": 1.0}, "measured": ["Measured: density 4.45 g/cm³ (hexagonal).", "Measured: density 4.445 g/cm³ (hexagonal)."], "ground_state": {"method": "r²SCAN", "program": "dft", "energy_above_hull_meV_per_atom": 0, "magnetic_order": "none"}, "run_times": {"this_property": ["r²SCAN relaxation in a fixed cell for the elastic constants, 5 runs (14 atoms, 200 k-points): from 6 s (4 steps) to 23 s (5 steps) on 16 vCPUs (AMD EPYC), summing to 62 s."]}}